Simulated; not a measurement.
{"formula": "V2MoAu", "space_group": "P4/nmm", "property": "orbital make-up of the electronic states", "method": {"name": "r²SCAN, with Löwdin's projections of the states", "program": "our DFT code", "known_error": "In our tests on 61 crystals, our DFT code and VASP agreed within 0.05 eV on a centre and 1 point on a share nine times in ten, but another choice of orbitals often changes a share by 10 to 60% of itself, and typically moves a centre by 0.1 eV, or by 0.3 for an early metal's d and 0.7 for a metal's p."}, "notes": ["Our DFT code projects the states on free atoms' orbitals, made orthogonal by Löwdin's method, and our own script averages over energy, so counts and shares are approximate.", "A shell's centre is the mean energy of the middle 80% of its filled states, over all its element's atoms, and its marks are the means around their 10% and 90% points. Its count includes its share of the bonds, so a formally empty shell has one too.", "Energies are from the Fermi level, and states are counted down to −12 eV, or −17 for V 3d and Mo 4d. A shell may have gaps between its marks, so its centre is a mean and needn't be a level. Weight in a distant band can pull a mark far out, and the centre too.", "Densities of states are of both spins, and are converged to about 5%, except beside narrow peaks and in dips. Those at the Fermi level are averaged over about 0.1 eV, so beside a steep edge they take in its tail.", "The rest of the states lies in shells that aren't named, such as most elements' outer s, or in no orbital, as between the atoms. Most metals' empty p shells aren't projected on, so their neighbours' counts and shares take in part of that weight.", "These states are calculated without spin–orbit coupling, which would split Au 5d.", "The remaining notes are on the crystal's structure and ground state.", "r²SCAN can give a metal moments that are too large, or that the real one lacks, and can choose the wrong order."], "values": {"filled_shells": {"V 3d": {"electrons_per_atom": 3.9, "centre_eV": -1.66, "lower_mark_eV": -4.0, "upper_mark_eV": -0.3}, "Mo 4d": {"electrons_per_atom": 5.4, "centre_eV": -2.29, "lower_mark_eV": -4.0, "upper_mark_eV": -0.8}, "Au 5d": {"electrons_per_atom": 9.6, "centre_eV": -5.07, "lower_mark_eV": -6.6, "upper_mark_eV": -3.0}}, "states_at_the_fermi_level_per_eV_per_atom": 0.68, "mean_states_per_eV_per_atom_in_ranges_from_the_fermi_level": {"−1.5 to 0 eV": 1.07, "−0.3 to 0 eV": 0.83, "0 to 0.3 eV": 0.57, "0 to 1.5 eV": 0.82}, "shares_at_the_fermi_level_percent": {"V 3d": 67, "Mo 4d": 10, "Au 5d": 5, "the rest": 18}, "states_at_the_fermi_level_per_eV_per_atom_of_its_element": {"V 3d": 0.9, "Mo 4d": 0.27, "Au 5d": 0.14}}, "structure": {"origin_choice": 2, "cell": {"a": 3.096, "c": 12.459}, "sites": [["V", "2c", 0.25, 0.25, 0.0625], ["V", "2c", 0.25, 0.25, 0.2954], ["Mo", "2c", 0.25, 0.25, 0.8191], ["Au", "2c", 0.25, 0.25, 0.5765]], "relaxed_in": "r²SCAN", "starting_structure": "a calculated one from the Alexandria database"}, "ground_state": {"method": "r²SCAN", "program": "our DFT code", "energy_above_hull_meV_per_atom": 44, "magnetic_order": "antiferromagnetic"}, "notes_on_the_results": {"notes": ["Within 1.5 eV of the Fermi level the density of states, per eV and atom and averaged over about 0.1 eV, is highest (1.34) at −1.30 eV. It stays above half of that from −2.98 to +0.03 eV, which reaches beyond those 1.5 eV. Within 1.5 eV of the Fermi level it is lowest (0.48) at +0.30 eV."]}, "run_times": {"this_property": ["Our DFT code, r²SCAN single point with density of states (8 atoms, 363 k-points, 2,646-point k-mesh for the density of states, spin-polarised): 62 s on 16 vCPUs (AMD EPYC)."]}}